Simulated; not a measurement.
{"formula": "Tl2TmNpSe4", "space_group": "P2/m", "property": "effective masses", "method": {"name": "r²SCAN+rVV10 without spin–orbit coupling or phonons, as the bare bands' conductivity masses, averaged over each edge's carriers at 300 K", "program": "Our DFT code and BoltzTraP2 26.3.1", "known_error": "We have no test on magnets or on f bands, whose masses depend strongly on the functional."}, "notes": ["A carrier's mass is the harmonic mean over directions.", "The distance to the next band is the least at one k-point, among the states within 0.1 eV of the edge.", "Real 4f levels, which are left out, can lie within the gap, and then take the place of a band edge.", "The moments are held in their order, which a real crystal may have lost at 300 K. Another order, even of nearly the same energy, can halve or double a heavy mass.", "Values are capped at 50 mₑ. A heavier mass is only rough, and the interpolation's noise can make it far too light.", "In reality an actinide's 5f bands are much changed by spin–orbit coupling and by correlation, which are left out, so the figures for any edge that is made of them are only a rough guide.", "The remaining notes are on the crystal's structure and ground state.", "Tm is calculated as trivalent, with its 4f electrons held in the core, so their moment and levels are left out. Its PAW file is pslibrary's, regenerated with an added f projector that was set by agreement with VASP.", "Tm's empty 4f level may really lie below the conduction band, and narrow the gap.", "A partly filled 5f shell has several states in r²SCAN, and a calculation can end in one that is up to 0.1 eV per atom above the lowest, with another gap and another ranking of the magnetic orders.", "The ground state's moments on neptunium are the spins alone, without the orbital moments that spin–orbit coupling brings. The real moments on neptunium, and their order, may be quite different, or they may vanish.", "r²SCAN puts the filled 5f levels of neptunium too high and the empty ones too low, so the real gap may be much wider than r²SCAN's.", "r²SCAN+rVV10 can choose the wrong magnetic order, or give one to a crystal that really has none."], "caution": "Some of these results are doubtful; see the notes after them.", "values": {"electron_mass_mₑ": 0.66, "electron_masses_by_direction_mₑ": {"along b": 0.3, "at 2° from [10−1]": 1.4, "at 5° from [101]": 1.9}, "electron_density_of_states_mass_mₑ": 1.5, "effective_density_of_conduction_states_at_300_K_per_cm3": 4.5e+19, "distance_to_the_next_conduction_band_of_its_spin_eV": 0.0, "hole_mass_mₑ": 0.74, "hole_masses_by_direction_mₑ": {"along b": 0.25, "at 8° from the normal to the bc plane": "over 50", "at 8° from c": "over 50"}, "hole_density_of_states_mass_mₑ": 3.5, "effective_density_of_valence_states_at_300_K_per_cm3": 1.7e+20, "distance_to_the_next_valence_band_of_its_spin_eV": 0.31}, "structure": {"cell": {"a": 7.238, "b": 4.165, "c": 8.027, "beta": 107.38}, "sites": [["Tl", "1a", 0, 0, 0], ["Tl", "1e", 0.5, 0.5, 0], ["Tm", "1f", 0, 0.5, 0.5], ["Np", "1g", 0.5, 0, 0.5], ["Se", "2m", 0.2254, 0, 0.7041], ["Se", "2n", 0.2539, 0.5, 0.2918]], "relaxed_in": "r²SCAN+rVV10", "starting_structure": "a calculated one from the Alexandria database"}, "ground_state": {"method": "r²SCAN+rVV10", "program": "our DFT code", "energy_above_hull_meV_per_atom": 7, "magnetic_order_without_4f_moments": "antiferromagnetic"}, "notes_on_the_results": {"notes": ["Holes: 0.25 mₑ along b, 98 at 8° from the normal to the bc plane and 480 at 8° from c, with a harmonic mean of 0.74. Their density-of-states mass, with all bands and valleys, is 3.54 mₑ. At the edge's own wavevector, the next band of its spin lies 0.39 eV lower. Among the states within 0.1 eV of the edge, that vertical distance falls to about 0.31 eV.", "Spin–orbit coupling, which is left out, may take much of so narrow a gap or invert it, which would make these masses false.", "The magnetic cell is twice as large as the crystal's primitive cell. That folds the bands, so the next band can be the same one, brought from another wavevector.", "The remaining notes are on the crystal's structure and ground state.", "A further run in VASP shows that spin–orbit coupling may open, close or invert a gap in the ground state."]}, "run_times": {"this_property": ["Our DFT code, r²SCAN+rVV10 single point with band energies, 6 runs (16 atoms, 84 k-points, spin-polarised): from 2.8 min (bands at 39 k-points) to 6.8 min (bands at 320 k-points) on 16 vCPUs (Intel Xeon), summing to 27 min.", "BoltzTraP2, band interpolation and Boltzmann transport (16 atoms, 18 bands, 709 irreducible k-points): 27 s on 4 vCPUs (AMD EPYC).", "Together these used 7.3 vCPU-hours."]}}